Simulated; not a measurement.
{"formula": "RbK2Bi", "space_group": "P-6m2", "property": "spin–orbit splittings at the band edges", "method": {"name": "r²SCAN with spin–orbit coupling", "program": "dft", "known_error": "In our tests on 11 semiconductors with no atom heavier than tellurium, r²SCAN's split-off energies were typically 5% under the measured ones (in Carrier and Wei, arXiv:cond-mat/0403409), while its gaps are usually too narrow, and its spin splittings have had only one test against measurement (Sakano et al., arXiv:1205.3005)."}, "notes": ["The bands, and so the gap, were made self-consistent with spin–orbit coupling, with no atom moved.", "The remaining notes are on the crystal's structure and ground state.", "Without spin–orbit coupling, the gap in r²SCAN+rVV10 of a compound of Pb, Bi or Po can be far wider than the real one, as it is in PbTe and Bi₂Te₃.", "With spin–orbit coupling a gap in r²SCAN+rVV10 is usually too narrow, so it needn't be nearer the real one than the gap without."], "values": {"r²SCAN_gap_without_the_coupling_eV": 0.35, "r²SCAN_gap_with_the_coupling_eV": 0.0}, "structure": {"cell": {"a": 6.18, "c": 11.144}, "sites": [["Rb", "2g", 0, 0, 0.3341], ["K", "1c", "1/3", "2/3", 0], ["K", "1d", "1/3", "2/3", 0.5], ["K", "2i", "2/3", "1/3", 0.1673], ["Bi", "1a", 0, 0, 0], ["Bi", "1f", "2/3", "1/3", 0.5]], "relaxed_in": "r²SCAN+rVV10", "starting_structure": "a calculated one from the Open Quantum Materials Database"}, "ground_state": {"method": "r²SCAN+rVV10", "program": "dft", "energy_above_hull_meV_per_atom": 22, "magnetic_order": "none"}, "notes_on_the_results": {"notes": ["With the coupling any gap is under 0.05 eV in this functional, so there are no band edges to tell of.", "The remaining notes are on the crystal's structure and ground state.", "The crystal lies 22 meV per atom above another structure of this formula, one from the Materials Project in space group Fm-3m.", "Spin–orbit coupling takes the ground state's density of states at the Fermi level from 0.00 to 0.25 per eV per atom."]}, "run_times": {"this_property": ["r²SCAN single point, 2 runs (8 atoms): 12 s (32 k-points) and 23 s (144 k-points) on 4 vCPUs (Intel Xeon).", "r²SCAN single point with band energies, 2 runs (8 atoms, 75 k-points): 29 s (bands at 28 k-points) and 46 s (bands at 57 k-points) on 4 vCPUs (Intel Xeon).", "r²SCAN+SOC single point with band energies (8 atoms, 75 k-points, with a search for the band edges over many further k-points): 39 s on 16 vCPUs (Intel Xeon).", "Together these used 18 vCPU-minutes."]}}